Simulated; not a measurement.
{"material": "Sr on AlGaSb₂(001)", "family": "semiconductors under one contact", "design": {"semiconductor": "AlGaSb2", "face": "(001)", "contact": "Sr"}, "name": "Sr on AlGaSb₂(001)", "semiconductor": "AlGaSb2", "semiconductor_face": "(001)", "contact": "Sr", "contact_structure": "fcc", "contact_space_group": "Fm-3m", "spin": "none, so any magnetic order is left out", "terminating_element": null, "segregated_element": null, "method": "Periodic cells of alternating semiconductor and contact, each with two interfaces and its own orientation of the contact, which takes the strain. The learned potential PET-MAD chose each cell's endings and arrangement. Our DFT code then relaxed all but the semiconductor's middle in r²SCAN (with that build's own PAW datasets, at 480 eV). That build's own runs of the bulk crystals set its energies and levels against tables of the crystals' lattices, energies of formation and HSE06 band edges. Those tables and the comparison with measurements were made beforehand, with older builds of our DFT code. A barrier joins r²SCAN's Fermi level to the bulk's HSE06 band edges through the electrostatic potential in that middle, with spin–orbit coupling in the valence edge. It and the interface energy are means of the cell's two interfaces. The interface energy is against the bulk semiconductor and the strained contact, whose strain energy is the learned potential's, at the chemical potentials given, which are in the middle of any range that is left free, and against the pure element for any added atoms. That with no reservoir has each cell at the potentials that favour it least, of those that the two crystals allow with the difference between the two mixed elements held as given. A relaxation has settled once its forces are under 0.12 eV/Å and the next step promises under 0.03 eV, or once they are under 0.35 eV/Å and two steps have gained under 0.03 eV.", "check_against_measurements": {"summary": "The calculated electron barriers were compared with 84 published values, for cleanly laid metals and a few silicides on 16 semiconductors, and their difference between two semiconductors under one contact was 0.42 eV off (root mean square), or 0.38 eV without two partly finished cases. Diamond, SiC, GaN and ZnO were then set aside, as their barriers had been 0.6 to 1.2 eV off in separate checks of changing the contact, and on the other eleven it was 0.30 eV off, against 0.58 eV for predicting none, with barriers that were 0.16 eV too low on average, and nearly 0.4 eV on ZnS, ZnTe and CdTe. The difference between two contacts on one III–V crystal was worse than predicting none, and so was that between two nitrides or other such compounds on Si or Ge. On Ge, counting a later comparison, six of the seven contacts that were calculated under 0.35 eV measure 0.49 to 0.60. The ordered alloys, InAs, GaSb, AlSb, AlP, BP, BAs, BeTe, CdSe, the polar faces of CdS, compound contacts on any of these but Si and Ge, hole barriers, interface energies and the effect of changing the face are unchecked.", "properties": {"electron barrier": {"bar": "missed, with an error in a change of 0.42 eV, against a bar of 0.40 and 1.50 for predicting no change, once two partly finished cases are counted", "least_change_taken_as_resolved": "0.45 eV"}}, "failed": {"a barrier's change between two contacts on one III–V crystal": "an error in a change of 0.22 eV, against a bar of 0.40 and 0.17 for predicting no change", "a barrier's change between two nitrides or other such compounds on Si or Ge": "an error in a change of 0.36 eV, against a bar of 0.40 and 0.26 for predicting no change"}}, "notes": ["every interface is clean and at 0 K; the search lets the outer 3 to 4 Å of each crystal mix, which for a reactive metal can take up most or all of the contact, as that may be only 11 Å thick", "the search is short and can miss the lowest arrangement, and the barriers have no image lowering or band bending", "the k-mesh is shifted to leave out the zone's centre, so states at a band's very edge aren't sampled; a negative barrier means that the Fermi level lies in the band, and its size is rough", "VASP supplied the band edges' small steps from the k-mesh to the true extrema, and the spin–orbit shift", "the two mixed elements' chemical potentials differ as the energies of formation of AlSb and GaSb do, or as nearly as the contact allows", "AlGaSb₂ is an ordered crystal, which stands for the alloy with equal parts", "a parent compound's calculated gap is 0.2 to 0.4 eV too narrow, so this crystal's is probably narrower than the real alloy's"], "caution": "Some of these results are doubtful; see the notes after them.", "electron_barrier_eV": 0.19, "hole_barrier_eV": 0.65, "hse06_band_gap_eV": 0.85, "interface_energy_J_per_m2": null, "interface_energy_with_no_reservoir_J_per_m2": null, "values_are": "means over the cells", "cells_without_a_result": 0, "barrier_standard_error_eV": 0.17, "barrier_standard_error_is": "from the difference between a cell's two interfaces", "chemical_potentials_against_the_elements_eV": {"Al": -0.3, "Ga": -0.23, "Sb": -0.23, "Sr": 0.0}, "cells": [{"contact_face": "(100)", "contact_strains_percent": [1.0, 1.0], "area_angstrom2": 38.0, "formula": "Al8Ga9Sb20Sr10", "electron_barrier_eV": 0.19, "hole_barrier_eV": 0.65, "interface_energy_J_per_m2": null, "rough_electron_barriers_at_the_semiconductors_upper_and_lower_faces_from_the_field_in_its_middle_eV": [0.02, 0.36], "k_mesh": [4, 4, 1], "largest_force_eV_per_angstrom": 0.053, "relaxation_settled": true, "thickest_mixed_layer_angstrom": 2.9, "contact_atoms": 10, "contact_atoms_over_3.6_angstrom_from_the_semiconductors": 1, "structure_from_the_learned_potential": {"lattice_angstrom": [[4.358, 4.358, 0.0], [-4.358, 4.358, 0.0], [2.056, 2.168, 40.763]], "species": ["Sb", "Ga", "Sr", "Sr", "Sb", "Sb", "Al", "Al", "Sb", "Sb", "Ga", "Ga", "Sb", "Sb", "Al", "Al", "Sb", "Sb", "Ga", "Ga", "Sb", "Sb", "Al", "Al", "Sb", "Sb", "Ga", "Ga", "Sb", "Sb", "Al", "Al", "Sb", "Sb", "Ga", "Ga", "Sb", "Sb", "Sr", "Sr", "Sb", "Sr", "Sr", "Sr", "Sr", "Sr", "Sr"], "cartesian_positions_angstrom": [[0.037, 4.363, -16.454], [2.526, 4.348, -15.066], [0.035, 6.478, -13.689], [0.035, 2.246, -13.689], [-2.185, 4.363, -12.448], [2.186, 4.367, -12.293], [-2.176, 6.455, -10.758], [-2.177, 2.277, -10.754], [0.001, 6.536, -9.226], [0.002, 2.185, -9.226], [-0.005, 0.002, -7.685], [0.003, 4.36, -7.679], [2.179, 4.358, -6.152], [-2.179, 4.358, -6.152], [2.179, 2.179, -4.608], [2.179, 6.537, -4.608], [0.0, 6.537, -3.064], [0.0, 2.179, -3.064], [0.0, 0.0, -1.532], [0.0, 4.358, -1.532], [2.179, 4.358, 0.0], [-2.179, 4.358, 0.0], [2.179, 2.179, 1.544], [2.179, 6.537, 1.544], [0.0, 6.537, 3.088], [0.0, 2.179, 3.088], [0.0, 0.0, 4.62], [0.0, 4.358, 4.62], [2.179, 4.358, 6.152], [-2.179, 4.358, 6.152], [2.174, 2.179, 7.674], [2.174, 6.538, 7.688], [0.007, 2.174, 9.225], [-0.018, 6.532, 9.225], [-4.357, 4.353, 10.75], [-0.001, 4.353, 10.751], [2.177, 4.413, 12.403], [-2.181, 4.299, 12.404], [0.103, 2.177, 13.504], [-0.114, 6.536, 13.505], [2.187, 2.17, 16.422], [4.36, 4.355, 17.512], [0.01, 4.352, 17.515], [2.194, 2.168, 20.204], [2.175, 6.529, 20.61], [4.359, 4.384, 23.336], [0.012, 4.304, 23.333]]}, "structure_relaxed_in_r2scan": {"lattice_angstrom": [[4.358, 4.358, 0.0], [-4.358, 4.358, 0.0], [2.117, 2.151, 40.715]], "species": ["Sb", "Ga", "Sr", "Sr", "Sb", "Sb", "Al", "Al", "Sb", "Sb", "Ga", "Ga", "Sb", "Sb", "Al", "Al", "Sb", "Sb", "Ga", "Ga", "Sb", "Sb", "Al", "Al", "Sb", "Sb", "Ga", "Ga", "Sb", "Sb", "Al", "Al", "Sb", "Sb", "Ga", "Ga", "Sb", "Sb", "Sr", "Sr", "Sb", "Sr", "Sr", "Sr", "Sr", "Sr", "Sr"], "cartesian_positions_angstrom": [[0.045, 4.368, -16.552], [2.558, 4.361, -15.021], [0.038, 6.457, -13.655], [0.04, 2.276, -13.658], [-2.198, 4.366, -12.388], [2.23, 4.368, -12.285], [-2.178, 6.477, -10.74], [-2.177, 2.257, -10.739], [0.002, 6.537, -9.206], [0.002, 2.189, -9.205], [-0.005, 0.004, -7.686], [0.004, 4.363, -7.679], [2.179, 4.358, -6.152], [-2.179, 4.358, -6.152], [2.179, 2.179, -4.608], [2.179, 6.537, -4.608], [0.0, 6.537, -3.064], [0.0, 2.179, -3.064], [0.0, 0.0, -1.532], [0.0, 4.358, -1.532], [2.179, 4.358, 0.0], [-2.179, 4.358, 0.0], [2.179, 2.179, 1.544], [2.179, 6.537, 1.544], [0.0, 6.537, 3.088], [0.0, 2.179, 3.088], [0.0, 0.0, 4.62], [0.0, 4.358, 4.62], [2.179, 4.358, 6.152], [-2.179, 4.358, 6.152], [2.179, 2.179, 7.678], [2.178, 6.537, 7.693], [0.01, 2.177, 9.225], [-0.012, 6.536, 9.226], [-4.358, 4.356, 10.748], [0.0, 4.356, 10.748], [2.18, 4.411, 12.361], [-2.178, 4.302, 12.361], [0.108, 2.177, 13.538], [-0.107, 6.535, 13.538], [2.175, 2.169, 16.416], [4.348, 4.355, 17.462], [-0.012, 4.339, 17.465], [2.197, 2.166, 20.21], [2.172, 6.524, 20.626], [4.36, 4.341, 23.396], [0.004, 4.337, 23.394]]}}], "notes_on_the_results": {"why_null": "Values of interface_energy_J_per_m2 and interface_energy_with_no_reservoir_J_per_m2 that aren't known to be sound are left out.", "notes": ["in cell 1 the two interfaces together are rich in the semiconductor's anions, as the search could choose among a face's endings and add atoms; a real contact with fewer to draw on could have another barrier", "at electron barriers under 0.15 eV the Fermi level is inside r²SCAN's own conduction band, whose electrons may hold the barrier up", "in its cell the two crystals have mixed, so the interface isn't abrupt: the barrier there is that of the mixed layer found, and not of the contact's own crystal and face, and the interface energy includes the heat of that reaction, as far as this thin cell and short search let it go", "the search could add or remove atoms at the chemical potentials given, as if from a reservoir", "along (001) this ordered alloy is a stack of pure planes, and the search tried only three of each face's four endings, so which parent compound's layer meets the contact, and a surplus of up to a plane, may come from that limit or from only a slight preference"]}, "run_times": ["structure search with the learned potential PET-MAD (47 atoms): 233 s on 16 vCPUs (AMD EPYC).", "r²SCAN relaxation of a contact's cell in our DFT code (47 atoms): 121 s on 16 vCPUs (Intel Xeon).", "r²SCAN single point of a contact's cell in our DFT code (47 atoms): 24 s on 16 vCPUs (AMD EPYC).", "r²SCAN single point of the bulk semiconductor in our DFT code (4 atoms): 7 s on 16 vCPUs (Intel Xeon).", "r²SCAN single points of the bulk references in our DFT code, 4 runs (1 to 4 atoms): 3 to 8 s each on 8 vCPUs (AMD EPYC).", "r²SCAN single points of the bulk references in our DFT code (1 atoms): 5 s on 16 vCPUs (AMD EPYC)."]}